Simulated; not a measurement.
{"formula": "Ni3OF5", "space_group": "P2_1", "property": "electric field gradients and quadrupole couplings", "method": {"name": "r²SCAN+U (U = 2.4 eV on Ni)", "program": "our DFT code", "known_error": "In our tests on 74 crystals, none a known magnet or with a U, 83 quadrupole couplings lay typically 10% from the measured ones, but small ones can be far off, and in four salts with nearly degenerate d orbitals Fe's Mössbauer splittings were mostly 1.6 to 3 times too large."}, "notes": ["The gradients are for atoms at rest. Vzz is the tensor's principal value of largest size. A coupling is the size of eQVzz/h, for the isotope's tabulated quadrupole moment Q (Stone, IAEA, INDC(NDS)-0833, 2021). A site's number counts its element's sites in the structure's order.", "The gradients are those of the magnetic state, whose order, uneven filling of the orbitals or slight distortion can give a site a gradient or an asymmetry that the structure's symmetry forbids. Where it makes a site's atoms differ, the largest is given. An NQR line leaves out the hyperfine field of that order, which would split it.", "The remaining notes are on the crystal's structure and ground state.", "In our tests on five chlorides and bromides, the gap in r²SCAN with a U was up to 1.5 eV too narrow. We have tested no fluoride, whose gap may be several eV too narrow.", "r²SCAN+U can choose the wrong magnetic order, or give one to a crystal that really has none."], "caution": "Some of these results are doubtful; see the notes after them.", "structure": {"cell": {"a": 5.575, "b": 4.639, "c": 7.697, "beta": 93.9}, "sites": [["Ni", "2a", 0.0763, 0, 0.3307], ["Ni", "2a", 0.2518, 0.5015, 0.9914], ["Ni", "2a", 0.412, 0.9791, 0.6682], ["O", "2a", 0.2133, 0.6898, 0.7666], ["F", "2a", 0.0442, 0.7867, 0.1023], ["F", "2a", 0.1219, 0.1934, 0.5636], ["F", "2a", 0.2856, 0.2946, 0.2258], ["F", "2a", 0.3809, 0.7939, 0.4295], ["F", "2a", 0.453, 0.1913, 0.8975]], "relaxed_in": "r²SCAN+U (U = 2.4 eV on Ni)", "starting_structure": "a calculated one from the Alexandria database"}, "values": {"sites": {"Ni1": {"Vzz_1e21_V_per_m2": 2.74, "asymmetry": 0.62, "isotope": "61Ni", "quadrupole_coupling_size_MHz": 10.7, "highest_NQR_line_MHz": 5.7}, "Ni2": {"Vzz_1e21_V_per_m2": 2.35, "asymmetry": 0.86, "isotope": "61Ni", "quadrupole_coupling_size_MHz": 9.21, "highest_NQR_line_MHz": 5.14}, "Ni3": {"Vzz_1e21_V_per_m2": -3.74, "asymmetry": 0.85, "isotope": "61Ni", "quadrupole_coupling_size_MHz": 14.6, "highest_NQR_line_MHz": 8.15}, "O": {"Vzz_1e21_V_per_m2": 16.9, "asymmetry": 0.14, "Vzz_axis": "at 89° to its shortest bond (to Ni)", "isotope": "17O", "quadrupole_coupling_size_MHz": 10.5, "highest_NQR_line_MHz": 3.13}, "F1": {"Vzz_1e21_V_per_m2": -9.15, "asymmetry": 0.59}, "F2": {"Vzz_1e21_V_per_m2": -9.53, "asymmetry": 0.35}, "F3": {"Vzz_1e21_V_per_m2": -9.42, "asymmetry": 0.33}, "F4": {"Vzz_1e21_V_per_m2": -8.92, "asymmetry": 0.38}, "F5": {"Vzz_1e21_V_per_m2": -9.55, "asymmetry": 0.31}}}, "ground_state": {"method": "r²SCAN+U", "program": "our DFT code", "energy_above_hull_meV_per_atom": 68, "magnetic_order": "antiferromagnetic"}, "notes_on_the_results": {"notes": ["Among the atoms of O, Vzz lies along 2 different directions.", "By Löwdin's projections, O's p orbital along the axis of Vzz holds 1.23 electrons, and the two across it 1.80 each on average. These counts move charge from anions to cations, so they compare only between sites with like neighbours, and to about 0.03 electron. In our tests such counts followed large changes of a gradient, but not always those of about 10%.", "The gradient at Ni1, Ni2 and Ni3 is less sure than the known error says. In our repeats of gradients over 0.3 × 10²¹ V/m² that passed our other checks, our DFT code's and VASP's sizes differed by over a quarter at 17 of 48 sites of Ni and 12 of 44 of Ir, against 4% of all others.", "Where the asymmetry is near 1, Vzz's sign and axis say little."]}, "run_times": {"this_property": ["Our DFT code, r²SCAN+U single point with electric field gradients (18 atoms, 196 k-points, spin-polarised): 2.3 min on 16 vCPUs (Intel Xeon).", "Our DFT code, r²SCAN+U single point (18 atoms, 196 k-points, spin-polarised): 81 s on 16 vCPUs (AMD EPYC).", "Together these used 59 vCPU-minutes."]}}